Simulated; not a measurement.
{"formula": "SnS", "space_group": "Pnma", "property": "Seebeck coefficient against doping and temperature", "of": {"carriers": "holes"}, "method": {"name": "Boltzmann equation at a constant relaxation time, on r²SCAN's bands with spin–orbit coupling and without rVV10", "program": "The DFT code and BoltzTraP2 26.3.1", "known_error": "In our tests on 18 doped crystals with gaps under 1 eV in r²SCAN, it missed 76 measured coefficients by 24 μV/K in the median, and nine in ten by under 100. Our checks add no k-points between the lines that a note describes, so a value can occasionally be off by several times what they show, above all where many bands cross near an edge, as in a supercell."}, "notes": ["Each mass is that of one parabolic band with as many holes and the same conductivity or Seebeck coefficient. Those are of the holes alone, and count the undoped crystal's own among them.", "The values without an axis are for grains of all orientations side by side.", "While one sign of carrier conducts, the coefficient depends on how the relaxation time changes with energy, and not on its length. The second set of values has scattering in proportion to the density of states, which in doped crystals missed measurements by more, nearly always falling short, and sometimes had the wrong sign.", "The highest power factor is sought among the dopings of 10¹⁷ to 10²¹ per cm³ that give the coefficient the carriers' own sign, and leave the Fermi level within 0.5 eV of the gap.", "Doping only moves the Fermi level in the static crystal's bands, which is crude at 10²¹ per cm³. Phonon drag and polarons are left out, and whether the crystal can be so doped or so heated isn't calculated."], "caution": "Some of these results are doubtful; see the notes after them.", "values": {"net_doping_per_cm3": [1e+18, 1e+19, 1e+20, 1e+21], "seebeck_coefficient_microvolt_per_K": {"300 K": [506, 311, 137, 34], "600 K": [600, 403, 213, 70], "900 K": [566, 456, 264, 104]}, "seebeck_coefficient_with_scattering_by_density_of_states_microvolt_per_K": {"300 K": [454, 259, 98, 9], "600 K": [552, 355, 171, 24], "900 K": [380, 403, 214, 42]}, "seebeck_coefficient_by_axis_microvolt_per_K": {"a": {"300 K": [509, 314, 150, 63], "600 K": [648, 452, 268, 117], "900 K": [418, 526, 336, 157]}, "b": {"300 K": [522, 326, 144, 30], "600 K": [606, 408, 215, 64], "900 K": [599, 457, 262, 99]}, "c": {"300 K": [485, 290, 124, 32], "600 K": [583, 386, 199, 61], "900 K": [546, 440, 248, 89]}}, "conductivity_over_relaxation_time_1e18_per_ohm_m_s": {"300 K": [0.054, 0.53, 4.8, 39], "600 K": [0.047, 0.47, 4.5, 38], "900 K": [0.047, 0.43, 4.2, 36]}, "conductivity_over_relaxation_time_by_axis_1e18_per_ohm_m_s": {"a": {"300 K": [0.0074, 0.073, 0.66, 13], "600 K": [0.0078, 0.078, 0.8, 14], "900 K": [0.012, 0.096, 1.0, 14]}, "b": {"300 K": [0.088, 0.89, 8.8, 70], "600 K": [0.084, 0.84, 8.3, 68], "900 K": [0.083, 0.78, 7.7, 63]}, "c": {"300 K": [0.066, 0.64, 5.1, 34], "600 K": [0.049, 0.49, 4.5, 33], "900 K": [0.046, 0.42, 4.0, 30]}}, "undoped_seebeck_coefficient_microvolt_per_K": {"600 K": -314, "900 K": -236}, "undoped_seebeck_coefficient_with_scattering_by_density_of_states_microvolt_per_K": {"600 K": -700, "900 K": -451}, "undoped_seebeck_coefficient_by_axis_microvolt_per_K": {"a": {"600 K": -788, "900 K": -619}, "b": {"600 K": -148, "900 K": -45}, "c": {"600 K": -334, "900 K": -253}}, "undoped_conductivity_over_relaxation_time_1e18_per_ohm_m_s": {"600 K": 0.00051, "900 K": 0.023}, "undoped_conductivity_over_relaxation_time_by_axis_1e18_per_ohm_m_s": {"a": {"600 K": 0.00024, "900 K": 0.014}, "b": {"600 K": 0.00074, "900 K": 0.031}, "c": {"600 K": 0.00055, "900 K": 0.023}}, "undoped_carriers_of_each_sign_per_cm3": {"600 K": 3500000000000000.0, "900 K": 1.7e+17}, "fermi_level_below_the_valence_band_top_eV": {"300 K": [-0.09, -0.03, 0.05, 0.29], "600 K": [-0.24, -0.12, 0.02, 0.27], "900 K": [-0.4, -0.23, -0.04, 0.25]}, "conductivity_mass_in_electron_masses": {"300 K": [0.52, 0.53, 0.58, 0.71], "600 K": [0.6, 0.6, 0.62, 0.74], "900 K": [0.65, 0.65, 0.67, 0.79]}, "seebeck_mass_in_electron_masses": {"300 K": [1.1, 1.1, 1.2, 1.1], "600 K": [1.1, 1.1, 1.2, 1.2], "900 K": [1.2, 1.2, 1.2, 1.3]}, "highest_power_factor_over_relaxation_time_1e10_W_per_m_K2_s": {"300 K": 9.1, "600 K": 23, "900 K": 40}, "doping_at_that_power_factor_per_cm3": {"300 K": 1e+20, "600 K": 2e+20, "900 K": 5e+20}, "seebeck_coefficient_at_that_power_factor_microvolt_per_K": {"300 K": 135, "600 K": 148, "900 K": 141}, "gap_of_these_bands_eV": 0.99}, "structure": {"cell": {"a": 11.177, "b": 3.956, "c": 4.444}, "sites": [["Sn", "4c", 0.1186, 0.25, 0.1289], ["S", "4c", 0.3501, 0.25, 0.0154]], "relaxed_in": "r²SCAN+rVV10", "starting_structure": "a measured one from the Crystallography Open Database"}, "ground_state": {"method": "r²SCAN+rVV10", "program": "dft", "energy_above_hull_meV_per_atom": 0, "magnetic_order": "none"}, "notes_on_the_results": {"notes": ["The undoped crystal's own electrons and holes change the coefficient by 10 μV/K or more up to 10¹⁸ per cm³ at 900 K, and the second set's often at heavier doping and lower temperature too. Those values hang on the gap, and on giving electrons and holes the same relaxation time. r²SCAN usually makes a gap too narrow. HSE06 gives these bands a gap of 1.17 eV.", "The bands have a gap of 0.99 eV, against a gap of 1.00 eV without spin–orbit coupling.", "Within 0.3 eV of their top, the valence bands have maxima at a point near k = (0, 0, 0.45) (2 valleys) and at a point near k = (0, 0.28, 0) (2 valleys, 0.25 eV lower). Here k is in the reciprocal axes of the conventional cell. Valleys with a barrier of under 15 meV between them count as one. Where two bands cross, the interpolation can make the crossing look like a valley.", "The sums count the calculated bands' states within 1.2 eV of the band edges, with BoltzTraP2's limit on the Fermi function's argument (fd._FD_XMAX) set to 60. For the second set, our script finds the mean squared velocity at each energy in bins of 0.005 meV, on up to eight randomly shifted k-meshes.", "BoltzTraP2 interpolated the bands from 1,086 k-points that symmetry leaves distinct, and misses further points near the edges by about 2 meV. The crystal's lattice planes lie up to 11.2 Å apart, so each k-point near a band edge was put on a line of 12 across the zone, at right angles to those planes. As a check, the sums were repeated with lines of half as many, and with a Fourier series that is smoother from one line to the next, each time with other random shifts. That changes the given tables of Seebeck coefficients and conductivities by 2% or less, with a coefficient's size taken as at least 86 μV/K and at most 500.", "The undoped values hang on the gap, and the coefficient above all on the assumption that electrons and holes have the same relaxation time. At 600 K they hold only for a perfect crystal, since a real one's defects can outnumber so few carriers. At 300 K so few carriers cross the gap that they aren't given.", "The remaining notes are on the crystal's structure and ground state.", "At its size, the gap in r²SCAN+rVV10 is typically 20 to 40% too narrow, by our tests, and can be under half the real one."]}, "run_times": {"this_property": ["r²SCAN single point, 2 runs (8 atoms): 6 s (50 k-points) and 12 s (210 k-points) on 4 vCPUs (AMD EPYC).", "r²SCAN single point with band energies, 4 runs (8 atoms, 50 k-points): from 9 s (bands at 6 k-points) to 16 s (bands at 91 k-points) on 4 vCPUs (AMD EPYC), summing to 50 s.", "r²SCAN+SOC single point with band energies, 4 runs (8 atoms, 50 k-points): from 13 s (bands at 19 k-points) to 2.3 min (bands at 202 k-points) on 16 vCPUs, summing to 5.1 min.", "r²SCAN+SOC single point with band energies, 3 runs (8 atoms, 50 k-points, bands at 210 k-points): 7.5 to 7.8 min each on 4 vCPUs (Intel Xeon), summing to 23 min.", "BoltzTraP2, band interpolation and Boltzmann transport, 3 runs (8 atoms, 8 bands): from 25 s to 47 s (both of those: 1,086 irreducible k-points) on 4 vCPUs (AMD EPYC), summing to 1.9 min.", "BoltzTraP2, band interpolation and search for valleys (8 atoms, 8 bands, 462 irreducible k-points): 14 s on 4 vCPUs (Intel Xeon).", "Together these used 3.1 vCPU-hours."]}}